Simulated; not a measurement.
{"formula": "C4H10CaN2O5", "space_group": "P-1", "property": "refractive index and optical absorption", "method": {"name": "r²SCAN+rVV10 by independent particles, moved to HSE06's gap, without excitons, local fields, phonons or spin–orbit coupling", "program": "dft", "known_error": "In our tests on 54 crystals with direct gaps over 1.2 eV, it missed the refractive index measured below the gap by 3% on average, while Abbe numbers were about a quarter too high, and absorption near the edge was often only half the measured."}, "notes": ["Local fields would lower the index and the absorption most for light polarised perpendicular to its chains.", "The onsets share the error of HSE06's gap. In our tests on 19 crystals other than halides to which it gave over 6 eV, HSE06 missed the measured gap, mostly an edge of absorption, by 0.65 eV on average, and was usually too narrow.", "Coordinates of k are in the reciprocal axes of the conventional cell.", "The remaining notes are on the crystal's structure and ground state.", "The gap in r²SCAN+rVV10 is typically 20 to 30% too narrow, by our tests."], "structure": {"cell": {"a": 6.417, "b": 7.662, "c": 8.013, "alpha": 79.03, "beta": 80.83, "gamma": 72.04}, "sites": [["Ca", "2i", 0.1861, 0.1227, 0.0542], ["C", "2i", 0.015, 0.815, 0.3429], ["C", "2i", 0.2055, 0.8171, 0.4339], ["C", "2i", 0.3928, 0.7367, 0.8728], ["C", "2i", 0.4149, 0.3907, 0.225], ["O", "2i", -0.0034, 0.1083, 0.8104], ["O", "2i", 0.1173, 0.2693, 0.5716], ["O", "2i", 0.208, 0.7055, 0.8827], ["O", "2i", 0.2614, 0.3533, 0.8231], ["O", "2i", 0.4274, 0.8649, 0.9315], ["N", "2i", 0.1971, 0.3823, 0.2026], ["N", "2i", 0.3203, 0.951, 0.3446], ["H", "2i", 0.1195, 0.5019, 0.1305], ["H", "2i", 0.1084, 0.3767, 0.3199], ["H", "2i", 0.1426, 0.839, 0.5657], ["H", "2i", 0.2089, 0.343, 0.7166], ["H", "2i", 0.24, 0.4845, 0.8299], ["H", "2i", 0.3159, 0.6751, 0.4431], ["H", "2i", 0.3104, 0.0477, 0.4187], ["H", "2i", 0.4302, 0.5317, 0.1921], ["H", "2i", 0.4426, 0.3471, 0.3601], ["H", "2i", 0.4817, 0.8878, 0.3123]], "relaxed_in": "r²SCAN+rVV10", "starting_structure": "a measured one from the Crystallography Open Database"}, "values": {"refractive_index_at_long_wavelengths": 1.61, "electronic_permittivity": 2.58, "refractive_index_at_589_nm": 1.62, "refractive_index_at_589_nm_by_polarisation": {"at 51° from b": 1.57, "nearly perpendicular to the ab plane": 1.62, "at 33° from a": 1.68}, "birefringence_at_long_wavelengths": 0.104, "birefringence_at_589_nm": 0.11, "abbe_number": 63, "onset_of_direct_absorption_at_1_per_μm_eV": 6.5, "onset_above_band_gap_eV": 0.19, "onset_of_direct_absorption_at_10_per_μm_eV": 7.41, "direct_absorption_at_589_nm_per_μm": 0, "efficiency_of_an_ideal_solar_cell_0.5_μm_thick_by_direct_absorption_percent": 0.0}, "ground_state": {"method": "r²SCAN+rVV10", "program": "dft", "energy_above_hull_meV_per_atom": 86, "magnetic_order": "none"}, "notes_on_the_results": {"notes": ["Every transition is moved up by 1.28 eV, which makes the least direct gap 6.38 eV, as in HSE06. The band gap in HSE06 is 6.30 eV, and without phonons nothing is absorbed between the two.", "The transition across r²SCAN+rVV10's least direct gap, at a point near k = (−0.42, 0.1, 0.24), is forbidden or nearly so: its Kane energy 2|p|²/m is under 0.01 eV. The first transition at that point whose mean Kane energy is 1 eV or more lies 1.68 eV higher.", "Some polarisation reaches 1 per μm at 6.48 eV, and at 6.72 eV all of them do, a spread of 0.24 eV. The first polarisation lies at 31° from c and the last at 24° from b, 79° apart.", "Up to 13 eV, the mean ε₂, smoothed, has peaks of 2.3 at 8.1 eV, 2.4 at 9.9 eV and 2.2 at 11.3 eV.", "The remaining notes are on the crystal's structure and ground state.", "Its volume ends 7% smaller than in the measured structure from which it began. The calculation leaves out thermal and zero-point expansion."]}, "run_times": {"this_property": ["HSE06 single point with band energies (44 atoms, 18 k-points, bands at 7 k-points): 30 s on 16 vCPUs (AMD EPYC).", "r²SCAN+rVV10 single point with independent-particle optics, 2 runs (44 atoms, 60 k-points): 22 s (1 k-point for the optics, 78 empty bands) and 5.1 min (107 empty bands) on 16 vCPUs (AMD EPYC).", "Together these used 95 vCPU-minutes."]}}